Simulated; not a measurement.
{"formula": "Sc3Ru2RhSn3", "space_group": "P-62m", "property": "Bader charges", "method": {"name": "r²SCAN, with Bader's analysis of the density", "program": "our DFT code", "known_error": "In our tests on over 100 crystals, our DFT code's and VASP's mean charges of an element differed by 0.01 e in the median, and by about 0.3 e at most, in perchlorates, where our DFT code's match a calculation with all the electrons."}, "notes": ["A Bader charge is not an oxidation state: in a salt it's usually smaller, and in an alloy it also counts how the atoms share the space.", "Our own script averages the atoms' charges, and gives any maximum of the density on a bond between two like atoms of a non-metal or metalloid to those atoms.", "Electrons between the atoms, as in an electride, count as an atom's unless the density has a maximum there.", "The values leave out spin–orbit coupling."], "structure": {"cell": {"a": 7.547, "c": 3.397}, "sites": [["Sc", "3f", 0.3918, 0, 0], ["Ru", "2d", "1/3", "2/3", 0.5], ["Rh", "1a", 0, 0, 0], ["Sn", "3g", 0.7219, 0, 0.5]], "relaxed_in": "r²SCAN", "starting_structure": "a calculated one from the Alexandria database"}, "values": {"mean_charges_e": {"Sc": 1.54, "Ru": -1.48, "Rh": -1.21, "Sn": -0.16}, "mean_basin_volumes_Å3": {"Sc": 11.0, "Ru": 24.4, "Rh": 20.4, "Sn": 21.7}}, "ground_state": {"method": "r²SCAN", "program": "our DFT code", "energy_above_hull_meV_per_atom": 74, "magnetic_order": "none"}, "run_times": {"this_property": ["Our DFT code, r²SCAN single point with Bader charges (9 atoms, 735 k-points): 40 s on 4 vCPUs (AMD EPYC)."]}}